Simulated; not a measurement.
{"material": "amorphous SiO₂/largely crystalline HfO₂ with an oxide layer of 50% Sn and 50% W, at 10.9×10¹⁴ cations/cm²", "family": "thinner and thicker dipole layers between amorphous silica and largely crystalline hafnia", "design": {"dopant": "W", "codopant": "Sn", "share": 50, "cations": 12}, "added_cations_1e14_per_cm2": {"Sn": 5.44, "W": 5.44}, "method": "Learned potentials made this structure. NEP89 quenched the two films, and PET-MAD relaxed them, and then, with every mass set to 25 u, melted the middle of the stack at 5000 K, held it at 3200 K for 4.5 ps, cooled it to 1400 K in 9 ps and then to 100 K, and relaxed it. r²SCAN at 500 eV (PAW, Γ point, dipole correction) then relaxed it for up to 12 steps, towards 0.12 eV/Å. Atoms tagged 0 stayed where the potentials put them, and those tagged 2 moved as one body. The undoped stacks' and crystalline oxides' values were calculated beforehand in the DFT code, with the same PAW files. A threshold shift is the vacuum step of a blank, which is the same stack with a layer of HfO₂, less this stack's. The blank's layer has as many cations as this one. What HSE06 adds to the blank is taken from a blank with eight. No cell was tested for whether bonds still join the silica to the hafnia.", "check_against_measurements": "At this dose the method failed its check. With La, Al and Y, mean shifts from the blank were 0.37 V off, where predicting no shift gives 0.29, though the three came out in the measured order. From the stack with no layer, which wasn't the check's zero, they were 0.20 V off. The measured values were interpolated or scaled from other doses, and the other elements and quantities are unchecked at this one. No measured shift was compared for Sn. No measured shift was compared for W.", "limits": "There is no silicon channel, gate metal or fixed charge, and the layer was put at the interface by hand. The potentials have no explicit long-range electrostatics. PET-MAD's energies favour large dipoles more than r²SCAN's do, so it probably exaggerates differences between layers. The slab's free faces can set its gap. The melt's height is fixed by an assumed volume for each oxide, which the added thickness mostly repeats.", "note": "This is one small glass. Its step scatters from glass to glass by 0.6 to 1.2 V, depending on the layer, so only the mean of many is a prediction. A state's shares are as the DFT code divides it among the atoms, and another division would give other shares.", "zero_of_the_shifts": "The blank only adds HfO₂ to HfO₂, which should shift nothing, yet its vacuum step lies 0.41 ± 0.05 V from that of the stack with no layer, for an unknown cause. So the zero of these shifts is unsure by about that much, and those from the blank were mostly more negative than the measured ones.", "threshold_shift_of_all_cells_V": {"mean": -0.424, "standard_error": 0.084, "cells": 115, "mean_from_the_stack_with_no_layer": -0.031}, "r2SCAN": {"vacuum_step_hafnia_less_silica_eV": -2.321, "slab_gap_eV": 2.793, "highest_filled_state_shares": {"O": 0.96, "Si": 0.03, "Hf": 0.0, "W": 0.0, "Sn": 0.0}, "lowest_empty_state_shares": {"O": 0.41, "Si": 0.0, "Hf": 0.03, "W": 0.5, "Sn": 0.06}, "threshold_shift_V": 0.982, "largest_force_left_eV_per_angstrom": 0.104, "dopants": {"Sn": {"effective_coordination_number": 4.96, "oxygen_bond_angstrom": 2.023, "share_of_its_oxygens_on_Si": 0.14, "share_of_its_oxygens_on_Hf": 0.46}, "W": {"effective_coordination_number": 4.63, "oxygen_bond_angstrom": 1.843, "share_of_its_oxygens_on_Si": 0.12, "share_of_its_oxygens_on_Hf": 0.42}}, "Si_O_Si_bridges": 44, "oxygens_on_one_Si": 8, "O_O_bonds": 0}, "structure_from_the_learned_potentials": {"cell_angstrom": [10.5, 10.5, 32.0], "elements": "O O O O O O O O O O Si O O Si O Si O Si Si Si O O Si O Si Si O O O O O O O O O Si Si Si Si O O O O Si Si Si Si O O O O O O Si O Si Si Si O Si Si O O O Si O O O O O O O Hf O O Hf O O O Hf Hf O Hf O Hf Hf Hf Hf O Hf O O Hf O O O Hf Hf Hf O O O O O O O O O O O O Hf Hf O Hf Hf O O O Hf O O Hf O O O O O Hf O O O O O O Hf O O Hf O O O O Hf O O O W Sn W O O O O W O O O O O O O O O O O O O O Sn O Sn O O O O O O Sn W Sn O O Sn W W", "tags": "000000101001100110010111001110000001011111110011010100101011101010111111111211222211112211212122112222211112221211221211111121212122122122112222111111111111111111111111111111111111111111", "positions_angstrom": [[5.554, 1.892, 6.364], [6.562, 4.452, 5.856], [10.26, 9.547, 7.802], [0.335, 1.472, 8.92], [4.855, 10.169, 7.729], [3.696, 0.195, 5.388], [9.372, 2.774, 11.633], [0.95, 10.071, 5.475], [2.937, 9.009, 10.199], [6.982, 8.707, 7.83], [5.445, 3.518, 6.658], [1.931, 8.382, 15.013], [1.587, 2.746, 11.575], [2.313, 3.588, 6.292], [0.058, 5.784, 8.067], [3.441, 7.493, 9.819], [9.948, 7.175, 10.438], [0.138, 5.9, 6.453], [1.889, 1.726, 8.524], [2.452, 8.69, 13.534], [4.656, 7.613, 8.634], [1.815, 7.79, 12.257], [1.744, 9.196, 11.304], [7.907, 3.69, 9.787], [2.177, 0.62, 5.848], [10.296, 10.442, 9.13], [8.923, 5.989, 13.108], [8.306, 9.67, 11.666], [6.796, 3.408, 12.258], [8.821, 9.131, 5.771], [3.919, 3.954, 6.201], [5.776, 3.847, 8.248], [0.394, 7.495, 6.103], [2.238, 0.575, 7.457], [6.264, 9.827, 5.588], [3.801, 1.735, 13.962], [7.304, 8.705, 6.216], [5.251, 3.833, 12.558], [0.458, 6.148, 9.642], [7.992, 1.274, 15.464], [8.693, 0.09, 9.327], [5.343, 5.422, 12.757], [1.956, 10.05, 12.701], [0.257, 3.631, 11.652], [7.601, 5.665, 6.298], [6.919, 4.729, 9.052], [7.544, 10.371, 10.448], [4.676, 0.621, 14.708], [7.612, 5.646, 7.921], [2.056, 6.66, 9.506], [9.173, 5.46, 5.852], [4.222, 3.52, 11.294], [2.057, 3.175, 7.84], [10.387, 9.056, 6.259], [0.524, 9.796, 10.433], [5.102, 0.3, 6.244], [5.713, 6.391, 11.501], [5.566, 8.991, 8.594], [0.375, 4.763, 10.513], [3.106, 2.329, 11.219], [7.811, 2.805, 11.145], [7.103, 7.134, 5.762], [4.098, 8.755, 13.66], [1.957, 2.213, 5.426], [5.17, 9.597, 14.553], [1.336, 4.87, 5.942], [6.156, 9.615, 9.984], [6.22, 5.578, 10.195], [0.32, 4.189, 13.204], [6.682, 9.495, 14.102], [2.95, 1.639, 9.76], [7.135, 1.371, 10.889], [1.434, 8.35, 21.281], [2.595, 4.438, 20.718], [10.003, 4.168, 20.9], [1.31, 7.231, 25.08], [7.898, 9.346, 19.444], [8.272, 1.736, 22.884], [8.309, 5.865, 26.555], [10.06, 4.566, 26.184], [4.812, 1.982, 25.083], [4.812, 5.862, 26.552], [10.031, 5.58, 22.474], [4.842, 1.281, 22.953], [1.232, 3.022, 21.286], [8.44, 8.139, 21.094], [6.558, 9.814, 26.182], [6.562, 4.569, 26.182], [6.974, 1.252, 20.624], [6.635, 0.437, 22.518], [6.558, 8.342, 24.79], [10.177, 7.07, 21.067], [1.309, 1.98, 25.084], [1.393, 7.054, 22.922], [1.308, 8.671, 26.605], [8.308, 0.613, 26.559], [6.86, 5.458, 18.874], [10.029, 0.267, 22.532], [10.058, 9.816, 26.183], [3.061, 3.091, 24.798], [10.06, 3.092, 24.796], [8.307, 8.671, 26.602], [4.813, 3.422, 26.609], [1.286, 2.333, 19.214], [1.274, 1.758, 22.979], [2.886, 1.773, 21.006], [8.355, 9.623, 22.544], [4.806, 0.612, 26.554], [10.06, 8.342, 24.792], [3.06, 8.343, 24.792], [4.522, 0.514, 19.489], [8.309, 7.23, 25.077], [3.055, 5.573, 22.444], [7.439, 4.038, 17.68], [4.809, 7.23, 25.078], [3.061, 4.566, 26.185], [10.06, 1.616, 21.039], [1.31, 5.861, 26.553], [4.784, 4.551, 22.498], [6.515, 5.49, 22.422], [8.298, 6.943, 22.869], [5.36, 8.714, 19.001], [1.8, 7.073, 16.566], [4.813, 5.975, 18.824], [8.311, 3.423, 26.609], [6.645, 6.846, 20.795], [10.057, 5.813, 24.597], [8.257, 4.373, 22.68], [8.31, 1.979, 25.084], [5.064, 9.0, 16.124], [1.309, 3.42, 26.612], [3.052, 0.564, 24.598], [3.809, 2.954, 18.596], [3.06, 5.815, 24.598], [10.055, 0.564, 24.599], [4.772, 7.935, 20.919], [4.809, 8.67, 26.606], [6.557, 0.564, 24.598], [8.359, 2.989, 21.129], [6.052, 9.437, 21.391], [1.307, 0.611, 26.557], [6.561, 5.814, 24.595], [6.562, 3.093, 24.795], [3.058, 9.817, 26.183], [8.954, 1.909, 18.715], [4.622, 3.146, 13.902], [2.39, 1.815, 14.8], [6.39, 10.391, 19.326], [8.782, 7.791, 12.059], [8.725, 7.478, 17.179], [6.604, 0.678, 17.836], [0.029, 0.408, 14.735], [3.081, 8.048, 17.936], [3.386, 9.275, 21.585], [9.794, 5.136, 14.404], [8.506, 6.69, 18.883], [3.934, 6.512, 16.166], [2.955, 6.945, 20.801], [3.63, 1.346, 12.394], [8.721, 6.366, 15.84], [2.613, 0.899, 17.248], [8.806, 3.883, 15.176], [1.814, 10.33, 19.603], [10.14, 9.533, 20.679], [0.683, 5.855, 15.274], [0.0, 7.717, 17.352], [4.258, 6.962, 11.088], [6.859, 7.412, 11.887], [6.557, 6.987, 17.332], [8.485, 2.561, 16.847], [9.416, 8.535, 13.814], [8.512, 10.028, 14.71], [6.911, 4.266, 20.527], [1.283, 4.478, 22.786], [1.246, 9.741, 22.726], [4.839, 7.062, 22.824], [0.21, 0.094, 17.286], [0.153, 2.617, 16.432], [3.19, 4.808, 18.906], [4.758, 7.635, 17.264], [10.442, 0.622, 19.213], [8.253, 9.085, 16.564], [1.831, 5.465, 17.758], [2.997, 0.492, 22.524], [2.973, 1.318, 18.991], [1.029, 1.158, 15.984]]}, "structure_after_r2SCAN": {"cell_angstrom": [10.5, 10.5, 32.0], "elements": "O O O O O O O O O O Si O O Si O Si O Si Si Si O O Si O Si Si O O O O O O O O O Si Si Si Si O O O O Si Si Si Si O O O O O O Si O Si Si Si O Si Si O O O Si O O O O O O O Hf O O Hf O O O Hf Hf O Hf O Hf Hf Hf Hf O Hf O O Hf O O O Hf Hf Hf O O O O O O O O O O O O Hf Hf O Hf Hf O O O Hf O O Hf O O O O O Hf O O O O O O Hf O O Hf O O O O Hf O O O W Sn W O O O O W O O O O O O O O O O O O O O Sn O Sn O O O O O O Sn W Sn O O Sn W W", "tags": "000000101001100110010111001110000001011111110011010100101011101010111111111211222211112211212122112222211112221211221211111121212122122122112222111111111111111111111111111111111111111111", "positions_angstrom": [[5.554, 1.892, 6.364], [6.562, 4.452, 5.856], [10.26, 9.547, 7.802], [0.335, 1.472, 8.92], [4.855, 10.169, 7.729], [3.696, 0.195, 5.388], [9.429, 2.716, 11.554], [0.95, 10.071, 5.475], [2.925, 8.981, 10.126], [6.982, 8.707, 7.83], [5.445, 3.518, 6.658], [1.92, 8.48, 14.92], [1.666, 2.662, 11.498], [2.313, 3.588, 6.292], [0.058, 5.784, 8.067], [3.447, 7.465, 9.787], [9.988, 7.143, 10.359], [0.138, 5.9, 6.453], [1.889, 1.726, 8.524], [2.462, 8.665, 13.426], [4.656, 7.613, 8.634], [1.767, 7.784, 12.183], [1.754, 9.186, 11.235], [7.928, 3.694, 9.767], [2.177, 0.62, 5.848], [10.296, 10.442, 9.13], [8.899, 5.821, 12.813], [8.319, 9.667, 11.704], [6.864, 3.429, 12.237], [8.821, 9.131, 5.771], [3.919, 3.954, 6.201], [5.776, 3.847, 8.248], [0.394, 7.495, 6.103], [2.238, 0.575, 7.457], [6.264, 9.827, 5.588], [3.892, 1.656, 13.818], [7.304, 8.705, 6.216], [5.309, 3.823, 12.519], [0.505, 6.101, 9.604], [7.997, 1.15, 15.087], [8.696, 0.072, 9.355], [5.369, 5.413, 12.746], [2.047, 10.047, 12.6], [0.332, 3.543, 11.554], [7.601, 5.665, 6.298], [6.919, 4.729, 9.052], [7.542, 10.368, 10.466], [4.692, 0.509, 14.593], [7.612, 5.646, 7.921], [2.088, 6.607, 9.474], [9.173, 5.46, 5.852], [4.277, 3.523, 11.255], [2.057, 3.175, 7.84], [10.387, 9.056, 6.259], [0.505, 9.778, 10.425], [5.102, 0.3, 6.244], [5.698, 6.386, 11.479], [5.566, 8.991, 8.594], [0.432, 4.706, 10.453], [3.202, 2.299, 11.132], [7.855, 2.799, 11.116], [7.103, 7.134, 5.762], [4.099, 8.641, 13.503], [1.957, 2.213, 5.426], [5.176, 9.488, 14.375], [1.336, 4.87, 5.942], [6.164, 9.609, 9.992], [6.197, 5.55, 10.193], [0.419, 4.13, 13.087], [6.66, 9.378, 13.867], [3.024, 1.615, 9.684], [7.15, 1.37, 10.904], [1.455, 8.043, 20.844], [2.627, 4.149, 20.253], [10.033, 3.858, 20.449], [1.338, 6.919, 24.624], [7.942, 9.094, 18.977], [8.31, 1.434, 22.431], [8.337, 5.553, 26.1], [10.088, 4.254, 25.729], [4.84, 1.67, 24.627], [4.84, 5.55, 26.096], [10.052, 5.249, 22.027], [4.858, 0.986, 22.504], [1.268, 2.726, 20.824], [8.483, 7.788, 20.596], [6.586, 9.503, 25.726], [6.59, 4.257, 25.727], [6.979, 0.98, 20.186], [6.665, 0.151, 22.073], [6.586, 8.03, 24.334], [10.229, 6.747, 20.639], [1.337, 1.668, 24.628], [1.435, 6.755, 22.482], [1.336, 8.359, 26.149], [8.336, 0.301, 26.103], [6.857, 5.23, 18.494], [10.027, -0.057, 22.08], [10.086, 9.504, 25.727], [3.089, 2.78, 24.342], [10.088, 2.78, 24.341], [8.335, 8.36, 26.146], [4.841, 3.11, 26.153], [1.296, 2.045, 18.764], [1.314, 1.465, 22.525], [2.926, 1.481, 20.549], [8.363, 9.315, 22.054], [4.834, 0.301, 26.099], [10.088, 8.03, 24.337], [3.088, 8.031, 24.337], [4.532, 0.214, 19.02], [8.337, 6.918, 24.622], [3.081, 5.279, 21.99], [7.485, 3.836, 17.322], [4.837, 6.919, 24.622], [3.089, 4.254, 25.729], [10.097, 1.298, 20.601], [1.338, 5.549, 26.097], [4.803, 4.251, 22.055], [6.539, 5.175, 21.981], [8.327, 6.631, 22.399], [5.42, 8.432, 18.625], [1.745, 6.993, 16.316], [4.808, 5.639, 18.333], [8.339, 3.111, 26.153], [6.614, 6.548, 20.381], [10.085, 5.501, 24.141], [8.29, 4.058, 22.234], [8.338, 1.668, 24.628], [5.092, 8.833, 15.908], [1.337, 3.108, 26.156], [3.08, 0.252, 24.142], [3.773, 2.655, 18.094], [3.088, 5.503, 24.142], [10.083, 0.252, 24.143], [4.782, 7.669, 20.513], [4.837, 8.358, 26.15], [6.585, 0.252, 24.142], [8.385, 2.684, 20.646], [6.047, 9.174, 20.962], [1.335, 0.3, 26.101], [6.589, 5.502, 24.139], [6.59, 2.781, 24.339], [3.086, 9.506, 25.727], [8.959, 1.699, 18.351], [4.695, 3.075, 13.842], [2.412, 1.738, 14.53], [6.408, 10.116, 18.899], [8.794, 7.71, 11.888], [8.675, 7.384, 16.899], [6.623, 0.421, 17.423], [-0.0, 0.34, 14.279], [3.133, 7.801, 17.69], [3.396, 8.994, 21.168], [9.787, 5.087, 14.162], [8.476, 6.513, 18.606], [3.871, 6.399, 15.728], [2.983, 6.657, 20.365], [3.788, 1.281, 12.245], [8.743, 6.266, 15.566], [2.606, 0.566, 16.813], [8.848, 3.786, 14.919], [1.802, 10.056, 19.162], [10.159, 9.205, 20.218], [0.677, 5.905, 14.964], [-0.043, 7.587, 17.147], [4.236, 6.946, 11.082], [6.857, 7.418, 11.8], [6.583, 6.774, 16.966], [8.539, 2.389, 16.48], [9.46, 8.329, 13.65], [8.513, 9.915, 14.314], [6.932, 3.989, 20.11], [1.315, 4.176, 22.33], [1.256, 9.446, 22.274], [4.852, 6.763, 22.397], [0.145, -0.112, 16.836], [0.185, 2.423, 16.107], [3.169, 4.49, 18.419], [4.754, 7.371, 16.913], [10.437, 0.345, 18.771], [8.269, 8.966, 16.206], [1.811, 5.285, 17.369], [3.011, 0.216, 22.073], [2.976, 0.999, 18.536], [1.023, 0.966, 15.572]]}, "run_times": ["melt and quench of 2 cells with the learned potential PET-MAD, 64 runs (186 atoms): 2,515 to 9,291 s each on 4 vCPUs (AMD EPYC, Intel Xeon).", "r²SCAN relaxation, 127 runs (186 atoms): 167 to 864 s each on 16 vCPUs (AMD EPYC, Intel Xeon).", "HSE06 single point, 4 runs (186 atoms): 613 to 890 s each on 16 vCPUs (AMD EPYC)."]}